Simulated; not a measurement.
{"fragment": "cyclo[C(O)CCCHCHCH]", "formula": "C6H3O", "face": "Ir(100)", "about": "Part of a network of reactions for the thermal atomic layer deposition of Ir on itself. The slab was cut from the crystal at rev-vdW-DF2's lattice (a = 3.859 Å), and is 7.7 Å thick, with its lowest 60% of atoms held. In rev-vdW-DF2 its surface energy is 22% above that of the lowest face that was tried, (111). In rev-vdW-DF2's tests of this slab with Cl, CO and an adatom, a finer k-mesh than the energies' moved an energy of adsorption by up to 0.009 eV (0.5%), a wider cell (where the site was the same) by 0.02 eV (0.9%), and more held layers by 0.06 eV (3.3%), where the percentages are of those energies' mean size. This face is as it was cut. A real clean Ir(100) takes on a denser, nearly hexagonal top layer, which many adsorbates undo, and which wasn't calculated.", "method": "Plane-wave PAW DFT. rev-vdW-DF2 made the structures and vibrations, from starts that learned potentials proposed, and r²SCAN+rVV10, optB88-vdW and RPBE are single points on those structures. optB88-vdW is close kin to rev-vdW-DF2, so their agreement shows little, and RPBE has no dispersion, so it binds large fragments too weakly. A star marks what is adsorbed. Each fragment is alone in its cell on a clean face, where a film that grows is crowded and rough. Energies are electronic, with no zero-point energy unless they say so. The slab is Ir80, with its lowest 48 atoms held, in a cell of 1.19 nm² by 25 Å, with a dipole correction. Its k-mesh is 2×2 shifted for structures and 3×3 shifted for energies, which are extrapolated from a Gaussian smearing of 0.2 eV. Each energy had a search for lower electronic states. rev-vdW-DF2's also tested for a magnet, and the other methods have spin only where it found one. Free molecules and solids were relaxed in rev-vdW-DF2 too, in cells and meshes of their own, and each method has one cutoff for them and the slab. Atoms count as bonded within 1.22 times the sum of their covalent radii plus 0.1 Å, and hollows of different stacking aren't told apart. Wavenumbers are with the slab held still, so by the reduced mass the stretch of a bond to one of its atoms is too low, by up to about half where that atom is much the lighter.", "search": "The learned potential PET-MAD relaxed 112 starts, which were made by docking it at random sites. It then tried 96 changes to the lowest. Another learned potential relaxed 144 more starts. DFT relaxed 5 of the proposed structures.", "known_errors": ["Against 9 binding energies of H, O and small molecules on Ru, Rh and Ir, derived from measurements, the mean absolute error was 0.33 eV (29% of the mean size) in rev-vdW-DF2, 0.49 (43%) in r²SCAN+rVV10, 0.33 (29%) in optB88-vdW and 0.29 (25%) in RPBE. In rev-vdW-DF2, all of them were too strong. RPBE's error is mostly that of NH₃ and two alkanes, which it binds too weakly or not at all. In rev-vdW-DF2, 7 differences between them of over 0.2 eV (0.61 on average) were 25% off, and 100% had the right sign. So rev-vdW-DF2 missed our pass mark (0.2 eV and 25%, with differences under 50% off and 85% right in sign). Trends between faces are barely tested. No measured case had a halogen, a precursor or a large ligand, or was on Mo or a compound.", "A random 75 early fragments were searched again, about three times as hard and from another seed. In rev-vdW-DF2 that found a state over 0.1 eV lower (3% of a mean formation energy) in 6 of them, by at most 0.8 eV. The larger ones among them had had about 50 to 65 starts on PET-MAD, where later ones have 112."], "first_starts_that_became_something_else_on_PET-MAD": {"cyclo[C(O)CCCCHCH]* + H*": 2, "cyclo[C(O)CCCHCCH]* + H*": 1, "cyclo[C(O)CCCHCHC]* + H*": 1}, "formation_energy_eV": {"reaction": "H2O(g) + 6 CH4(g) → cyclo[C(O)CCCHCHCH]* + 11.5 H2(g)", "rev-vdW-DF2": 6.23, "r²SCAN+rVV10": 6.94, "optB88-vdW": 6.25, "RPBE": 8.49, "range": "2.26 eV, 32% of their mean size (0.71 eV without RPBE)", "signs": "agree"}, "in_rev-vdW-DF2": {"bonded": "O to 1 Ir; C to 1 Ir (×2); C to 2 Ir (×2)", "bonds_to_the_slab_Å": {"O1–Ir(s)": [2.13], "C2–Ir(s)": [2.22], "C3–Ir(s)": [2.0, 2.15], "C4–Ir(s)": [2.08, 2.23], "C5–Ir(s)": [2.31]}, "own_bonds_Å": {"O1–C2": 1.34, "C2–C3": 1.47, "C3–C4": 1.46, "C4–C5": 1.44, "C5–C7": 1.45, "C2–C9": 1.46, "C7–C9": 1.37}, "bader_charge_e": -0.73, "bader_charges_e": {"O1": -0.98, "C2": 0.57, "C3": -0.24, "C4": -0.2, "C5": -0.07, "C7": 0.0, "C9": -0.01}, "work_function_eV": {"clean": 5.81, "with_it": 5.24}, "d_band_centre_of_the_bonded_atoms_when_clean_eV": -2.02, "largest_move_of_a_slab_atom_Å": 0.15, "wavenumbers_cm-1": "116 131 189 249 274 315 382 471 481 508 536 604 670 738 795 830 933 948 987 1022 1122 1161 1209 1240 1330 1385 1503 3078 3087 3100", "poses_and_their_eV_above_it_on_the_structures_mesh": [["O to 1 Ir; C to 1 Ir (×2); C to 2 Ir (×2)", 0.0], ["O to 1 Ir; C to 1 Ir (×4); C to 2 Ir (×2)", 0.28], ["O to 1 Ir; C to 2 Ir (×2)", 0.31], ["O to 2 Ir; C to 2 Ir (×2)", 0.34]], "structure_Å": "O1 0.00 0.00 2.02; C2 1.34 0.01 2.07; C3 2.18 1.03 1.41; C4 3.64 1.01 1.50; C5 4.27 0.04 2.35; H6 5.30 0.17 2.68; C7 3.41 -0.85 3.11; H8 3.89 -1.55 3.80; C9 2.05 -0.87 2.99; H10 1.44 -1.57 3.57; Ir(s) -0.89 -0.38 0.12; Ir(s) 1.80 -0.53 -0.03; Ir(s) 1.74 2.41 0.04; Ir(s) 4.55 -0.49 0.12; Ir(s) 4.48 2.31 0.12"}, "run_times": ["a search for a fragment's poses with the learned potential PET-MAD (90 atoms): 1,134 s on 16 vCPUs (Intel Xeon).", "relaxations with a learned potential, and not DFT (90 atoms): 23 s on one shared H100.", "rev-vdW-DF2 relaxation of a slab, 6 runs (80 to 90 atoms): 58 to 326 s each on 16 vCPUs (AMD EPYC, Intel Xeon).", "rev-vdW-DF2 single point on a slab, with a search for lower electronic states, 3 runs (80 to 90 atoms): 29 to 814 s each on 16 vCPUs (AMD EPYC, Intel Xeon).", "r²SCAN+rVV10 single point on a slab, with a search for lower electronic states, 2 runs (80 to 90 atoms): 193 to 531 s each on 16 vCPUs (AMD EPYC, Intel Xeon).", "optB88-vdW single point on a slab, with a search for lower electronic states, 2 runs (80 to 90 atoms): 49 to 236 s each on 16 vCPUs (AMD EPYC, Intel Xeon).", "RPBE single point on a slab, with a search for lower electronic states, 2 runs (80 to 90 atoms): 56 to 65 s each on 16 vCPUs (AMD EPYC).", "rev-vdW-DF2 force constants of an adsorbate by finite differences in the DFT code, 2 runs (90 atoms): 1,165 to 1,179 s each on 16 vCPUs (AMD EPYC)."]}